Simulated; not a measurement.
{"formula": "FePdTeO6", "space_group": "C2", "property": "electric field gradients and quadrupole couplings", "method": {"name": "r²SCAN+U (U = 2.5 eV on Fe)", "program": "dft", "known_error": "In our tests on 74 crystals, none a known magnet or with a U, 83 quadrupole couplings lay typically 10% from the measured ones, but small ones can be far off, and in four salts with nearly degenerate d orbitals Fe's Mössbauer splittings were mostly 1.6 to 3 times too large."}, "notes": ["The gradients are for atoms at rest. Vzz is the tensor's principal value of largest size. A coupling is the size of eQVzz/h, for the isotope's tabulated quadrupole moment Q (Stone, IAEA, INDC(NDS)-0833, 2021). A site's number counts its element's sites in the structure's order.", "Spin–orbit coupling is left out, which can move the gradients at and beside Te. In our tests it moved some heavy elements' by next to nothing, and Bi's in Bi₂Se₃ by over half.", "The gradients are those of the magnetic state, whose order, uneven filling of the orbitals or slight distortion can give a site a gradient or an asymmetry that the structure's symmetry forbids. Where it makes a site's atoms differ, the largest is given. An NQR line leaves out the hyperfine field of that order, which would split it.", "The remaining notes are on the crystal's structure and ground state.", "The crystal's structure is within 0.1 Å of space group P312.", "In our tests on oxides, the gap in r²SCAN with a U missed measured ones by 0.5 eV on average, and was about as often too wide as too narrow.", "r²SCAN+U can choose the wrong magnetic order, or give one to a crystal that really has none.", "With a U, an order of the d orbitals can distort a crystal far more than it really does."], "caution": "The crystal's structure or ground state is in some doubt; see the notes after the results.", "structure": {"cell": {"a": 5.106, "b": 8.809, "c": 4.541, "beta": 90.26}, "sites": [["Fe", "2a", 0, 0, 0], ["Pd", "2b", 0, 0.6677, 0.5], ["Te", "2b", 0, 0.3338, 0.5], ["O", "4c", 0.1503, 0.4964, 0.734], ["O", "4c", 0.1703, 0.1779, 0.7333], ["O", "4c", 0.1839, 0.828, 0.7347]], "relaxed_in": "r²SCAN+U (U = 2.5 eV on Fe)", "starting_structure": "a calculated one, made by putting other elements into a structure from the Materials Project or the Crystallography Open Database and relaxing it with the learned potential PET-OMat"}, "values": {"sites": {"Fe": {"Vzz_1e21_V_per_m2": 19.6, "asymmetry": 0.03}, "Pd": {"Vzz_1e21_V_per_m2": null}, "Te": {"Vzz_1e21_V_per_m2": 5.39, "asymmetry": 0.09}, "O1": {"Vzz_1e21_V_per_m2": -14.7, "asymmetry": 0.29, "Vzz_axis": "at 85° to its shortest bond (to Te)", "isotope": "17O", "quadrupole_coupling_size_MHz": 9.11, "highest_NQR_line_MHz": 2.69}, "O2": {"Vzz_1e21_V_per_m2": -14.8, "asymmetry": 0.27, "Vzz_axis": "at 84° to its shortest bond (to Te)", "isotope": "17O", "quadrupole_coupling_size_MHz": 9.15, "highest_NQR_line_MHz": 2.71}, "O3": {"Vzz_1e21_V_per_m2": -14.6, "asymmetry": 0.27, "Vzz_axis": "at 84° to its shortest bond (to Te)", "isotope": "17O", "quadrupole_coupling_size_MHz": 9.01, "highest_NQR_line_MHz": 2.67}}}, "ground_state": {"method": "r²SCAN+U", "program": "dft", "energy_above_hull_meV_per_atom": 66, "magnetic_order": "antiferromagnetic"}, "notes_on_the_results": {"notes": ["In 10²¹ V/m², Vzz comes out as −2.31 (asymmetry 0.21) at Pd. That isn't given as a value, since it's what is left of large parts that cancel, on which our codes have disagreed.", "By Löwdin's projections, O1's p orbital along the axis of Vzz holds 1.90 electrons, and the two across it 1.55 each on average; O2's p orbital along the axis of Vzz holds 1.90 electrons, and the two across it 1.56 each on average; O3's p orbital along the axis of Vzz holds 1.90 electrons, and the two across it 1.56 each on average. These counts move charge from anions to cations, so they compare only between sites with like neighbours, and to about 0.03 electron. In our tests such counts followed large changes of a gradient, but not always those of about 10%.", "The remaining notes are on the crystal's structure and ground state.", "The crystal's relaxation began in space group P312 with 9 atoms in the primitive cell, and didn't keep that symmetry.", "The electrons with a U may settle in several states, and this is the lowest that a search found in this cell."]}, "run_times": {"this_property": ["r²SCAN+U single point with electric field gradients (36 atoms, 128 k-points, spin-polarised): 1.9 min on 16 vCPUs (AMD EPYC).", "r²SCAN+U single point (36 atoms, 128 k-points, spin-polarised): 2.1 min on 16 vCPUs (AMD EPYC).", "Together these used 64 vCPU-minutes."]}}